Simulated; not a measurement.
{"formula": "HoFe2Ge2", "space_group": "I4/mmm", "property": "surface energy and work function", "of": {"face": "(1 0 1)", "terminations": ["Fe, with Ge at 0.50 Å beneath it as cut", "Ho, with Fe at 0.92 Å beneath it as cut"]}, "method": {"name": "r²SCAN on a slab", "program": "our DFT code", "known_error": "In our r²SCAN tests on four faces of Fe and Ni, work functions were 0.25 to 1.0 eV too low, and Fe's mean surface energy matched measurement; other magnets' are untested."}, "notes": ["The slab was started in the crystal's magnetic order, and no other was tried at the face.", "The surface stress is rough: in our test on one face of a metal, it went from 0.8 to 1.9 N/m with the mesh and the thickness.", "The moments are sizes, for each element's outermost atoms, however deep those lie. Each is within a sphere whose radius is about 0.4 of its atom's shortest bond, so a change in that bond at the face changes the value by that alone.", "The cut breaks 17.8 Ho–Fe (3.34 Å), 17.8 Ho–Ge (3.02 Å), 8.9 Fe–Fe (2.76 Å) and 8.9 Fe–Ge (2.45 Å) bonds per nm², for the two new faces together.", "The slab's two sides differ, so its energy and stress are their means, and any pair of numbers is in the order of the terminations.", "The slab is bare and stoichiometric. A learned potential (PET-OMat) chose its cut and starting positions, from which r²SCAN relaxed it, with its middle held. A reconstruction may have been missed, and no other thickness was tried.", "The remaining notes are on the crystal's structure and ground state.", "Ho is calculated as trivalent, with its 4f electrons held in the core, so their moment and levels are left out. Its PAW file is pslibrary's, regenerated with an added f projector that was set by agreement with VASP.", "r²SCAN can give a metal moments that are too large, or that the real one lacks, and can choose the wrong order."], "values": {"mean_surface_energy_J_per_m2": 1.68, "work_function_eV": [4.46, 2.71], "mean_tensile_surface_stress_averaged_over_directions_N_per_m": -0.2, "outer_atoms_move_out_from_slab_middle_A": [{"Fe": -0.47}, {"Ho": -0.26}], "moment_within_spheres_of_topmost_atoms_μB": [{"Fe": 2.65}, {"Fe": 2.64}], "their_moment_within_spheres_in_the_crystal_μB": [{"Fe": 2.76}, {"Fe": 2.76}]}, "structure": {"cell": {"a": 3.899, "c": 10.855}, "sites": [["Ho", "2a", 0, 0, 0], ["Fe", "4d", 0, 0.5, 0.25], ["Ge", "4e", 0, 0, 0.3864]], "relaxed_in": "r²SCAN", "starting_structure": "a calculated one from the Materials Project", "slab": {"atoms": 15, "thickness_A": 11.0, "surface_cell": {"a": 3.9, "b": 6.09, "gamma": 108.7}}}, "ground_state": {"method": "r²SCAN", "program": "our DFT code", "energy_above_hull_meV_per_atom": 0, "magnetic_order_without_4f_moments": "ferromagnetic"}, "notes_on_the_results": {"notes": ["Another cut of this face gives 1.68 J/m²."]}, "run_times": {"this_property": ["The learned potential PET-OMat, first guess at the structure, which DFT may not use (5 atoms): 8 s on 4 vCPUs (Intel Xeon).", "The learned potential PET-OMat, screening and relaxations of candidate slabs, 3 runs (at most 96 atoms): from 32 s (1 face) to 2.1 min (12 faces) on 16 vCPUs (AMD EPYC), summing to 3.2 min.", "Our DFT code, r²SCAN relaxation in a fixed cell, 5 runs (spin-polarised, cell with vacuum): from 21 s (10 atoms, 100 k-points, 5 steps) to 2.2 min (30 atoms, 40 k-points, 5 steps) on 16 vCPUs (AMD EPYC), summing to 6.6 min.", "Our DFT code, r²SCAN single point, 7 runs (spin-polarised): from 18 s (5 atoms, 3,528 k-points) to 2.9 min (15 atoms, 196 k-points, cell with vacuum) on 16 vCPUs (AMD EPYC), summing to 9.7 min.", "Our DFT code, r²SCAN single point, 3 runs (spin-polarised): from 63 s (5 atoms, 2,352 k-points) to 2.4 min (5 atoms, 2,450 k-points) on 4 vCPUs (AMD EPYC), summing to 4.9 min.", "Together these used 5.5 vCPU-hours.", "These runs were for 5 cuts of its faces together."]}}